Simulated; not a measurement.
{"formula": "HfZrSeS5", "space_group": "Pm", "property": "spin–orbit splittings at the band edges", "method": {"name": "r²SCAN with spin–orbit coupling", "program": "dft", "known_error": "In our tests on 11 semiconductors with no atom heavier than tellurium, r²SCAN's split-off energies were typically 5% under the measured ones (in Carrier and Wei, arXiv:cond-mat/0403409), while its gaps are usually too narrow, and its spin splittings have had only one test against measurement (Sakano et al., arXiv:1205.3005)."}, "notes": ["The bands, and so the gap, were made self-consistent with spin–orbit coupling, with no atom moved.", "Coordinates of k are in the reciprocal axes of the conventional cell.", "The remaining notes are on the crystal's structure and ground state.", "The gap in r²SCAN+rVV10 is typically 20 to 30% too narrow, by our tests."], "caution": "The crystal's structure or ground state is in some doubt; see the notes after the results.", "structure": {"cell": {"a": 5.131, "b": 3.636, "c": 9.22, "beta": 97.88}, "sites": [["Hf", "1a", 0, 0, 0], ["Zr", "1b", 0.4267, 0.5, 0.6975], ["Se", "1a", 0.1695, 0, 0.504], ["S", "1a", 0.4755, 0, 0.9024], ["S", "1a", 0.6064, 0, 0.5358], ["S", "1b", 0.246, 0.5, 0.1679], ["S", "1b", 0.8415, 0.5, 0.171], ["S", "1b", 0.9516, 0.5, 0.7989]], "relaxed_in": "r²SCAN+rVV10", "starting_structure": "a calculated one, made by putting other elements into a structure from the Materials Project or the Crystallography Open Database and relaxing it with the learned potential PET-OMat"}, "values": {"r²SCAN_gap_without_the_coupling_eV": 1.28, "r²SCAN_gap_with_the_coupling_eV": 1.26, "valence_top_at": "near k = (0.19, 0, 0.08)", "conduction_bottom_at": "near k = (0.5, 0.01, −0.5)", "valence_spin_splitting_meV": 2, "conduction_spin_splitting_meV": 1, "conduction_spin_splitting_coefficient_α_eV_Å": 0.06}, "ground_state": {"method": "r²SCAN+rVV10", "program": "dft", "energy_above_hull_meV_per_atom": 10, "magnetic_order": "none"}, "notes_on_the_results": {"notes": ["Without the coupling, neither edge is a threefold level that lies clear of the other bands, so no split-off energy is given.", "Spins at the valence edge: the band's two branches lie 1.6 meV apart. The edge is a valley away from the k-points at which time reversal makes them meet, so it has no linear coefficient. Of such points the band comes nearest to the edge at Γ, 67 meV lower, near which its branches part by 2αk, with α of 0.47 eV Å along [0 1 0], 0.07 roughly along [1 0 0], and next to nothing at right angles to both.", "Spins at the conduction edge: the band's two branches lie within 1 meV of each other. Near the zone-boundary point k = (0.5, 0, −0.5) they part by 2αk, with a linear coefficient α of 0.06 eV Å roughly along [3 0 −1], under 0.05 along [0 1 0], and next to nothing at right angles to both. The spins mix Rashba's pattern with Dresselhaus's. Their component along any one axis makes up at most 74% of their squared length, with each direction of k weighted by its splitting squared. Rashba's pattern makes up 36% of the spins' squared length, with the same weights.", "The remaining notes are on the crystal's structure and ground state.", "The crystal's relaxation moved far from the starting structure."]}, "run_times": {"this_property": ["r²SCAN single point, 2 runs (8 atoms): 8 s (60 k-points) and 24 s (224 k-points) on 4 vCPUs (AMD EPYC).", "r²SCAN single point with band energies, 3 runs (8 atoms, 60 k-points): from 12 s (bands at 30 k-points) to 32 s (bands at 136 k-points) on 4 vCPUs (AMD EPYC), summing to 57 s.", "r²SCAN+SOC single point with band energies (8 atoms, 60 k-points, with a search for the band edges over many further k-points): 32 s on 16 vCPUs (AMD EPYC).", "Together these used 14 vCPU-minutes."]}}